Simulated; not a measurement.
{"formula": "Bi2MgPtO6", "space_group": "P2_1/c", "property": "electronic permittivity and Born charges", "method": {"name": "HSE06 perturbation theory, with the ions held, on the structure from r²SCAN", "program": "dft", "known_error": "In our tests of HSE06 on 19 crystals without moments, the electronic permittivity was typically 2% from the measured one, and at worst 35% too low."}, "notes": ["The indices and the reflectance, at normal incidence, hold well below the gap and above the vibrations, and the polarisability is by Clausius and Mossotti's relation. A single permittivity is a mean over directions, and the single index and the reflectance follow from the mean electronic permittivity. The principal indices are listed lowest first, and the birefringence is their spread.", "Tensors have x along a and y in the plane of a and b, and a Born tensor is that of the atom at its site's listed position, with a row for each direction of the field. An element's sites are numbered in the structure's order.", "The structure's stability wasn't tested in HSE06.", "The values leave out spin–orbit coupling.", "The remaining notes are on the crystal's structure and ground state.", "In our tests on compounds of Rh, Ir, Pd, Pt or Au with oxygen or a halogen, the gap in r²SCAN was typically 30 to 50% narrower than HSE06's, which may itself be too wide.", "With spin–orbit coupling a gap in r²SCAN is usually too narrow, so it needn't be nearer the real one than the gap without."], "caution": "Some of these results are doubtful; see the notes after them.", "values": {"electronic_permittivity": 6.0, "refractive_index": 2.45, "principal_refractive_indices": [2.343, 2.406, 2.595], "birefringence": 0.252, "reflectance_below_the_gap": 0.177, "electronic_polarisability_Å3_per_formula_unit": 18.8, "electronic_permittivity_tensor": [[6.72, 0, -0.12], [0, 5.49, 0], [-0.12, 0, 5.81]], "born_charges_e": [{"site": "Bi", "mean": 4.76, "tensor": [[5.2, -0.37, -0.41], [-0.07, 4.52, 0.1], [-0.26, 0.44, 4.57]]}, {"site": "Mg", "mean": 2.54, "tensor": [[2.28, -0.22, 0.28], [0.23, 2.84, 0.32], [-0.21, 0.19, 2.5]]}, {"site": "Pt", "mean": 2.65, "tensor": [[3.35, -0.31, 0.25], [-0.87, 1.99, -0.44], [-0.19, 0.27, 2.61]]}, {"site": "O1", "mean": -2.44, "tensor": [[-2.61, -0.72, -0.38], [-0.8, -2.34, 0.47], [-0.01, 0.58, -2.37]]}, {"site": "O2", "mean": -2.46, "tensor": [[-2.75, 0.18, -0.19], [-0.06, -1.94, 0.21], [-0.12, 0.08, -2.68]]}, {"site": "O3", "mean": -2.46, "tensor": [[-2.65, 0.17, 0.72], [-0.02, -2.65, 0.14], [0.59, 0.36, -2.07]]}]}, "structure": {"cell": {"a": 5.541, "b": 5.76, "c": 9.509, "beta": 123.99}, "sites": [["Bi", "4e", 0.2332, 0.0658, 0.7281], ["Mg", "2a", 0, 0, 0], ["Pt", "2d", 0.5, 0, 0.5], ["O", "4e", 0.1632, 0.0387, 0.2563], ["O", "4e", 0.2076, 0.6806, 0.0215], ["O", "4e", 0.3447, 0.2259, 0.0615]], "relaxed_in": "r²SCAN", "starting_structure": "a calculated one from the Alexandria database"}, "ground_state": {"method": "r²SCAN", "program": "dft", "energy_above_hull_meV_per_atom": 20, "magnetic_order": "none"}, "notes_on_the_results": {"notes": ["Those differ slightly, which adds to the error of any difference between the runs, and can by itself fail a check.", "The field's k-mesh was a little too coarse. So HSE06's response is corrected by two thirds of the change that r²SCAN shows from that mesh to a converged one, since HSE06's electronic permittivity changed by about that share in our tests. Uncorrected, the mean electronic permittivity is 5.94."]}, "run_times": {"this_property": ["HSE06 single point (20 atoms, 24 k-points): 15 s on 16 vCPUs (AMD EPYC).", "HSE06 DFPT permittivity and Born charges with their ground state (20 atoms, 24 k-points): 12 min on 16 vCPUs (AMD EPYC).", "r²SCAN DFPT permittivity and Born charges with their ground state (20 atoms, 24 k-points): 68 s on 16 vCPUs (AMD EPYC).", "r²SCAN DFPT permittivity and Born charges with their ground state (20 atoms, 60 k-points, further k-points of its own for the field's response): 19 s on 16 vCPUs (AMD EPYC).", "Together these used 3.6 vCPU-hours."]}}